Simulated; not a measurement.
{"step": "Ir(C2H4)2(Cp)* → Ir(C2H4)(Cp)* + C2H4*", "covered_by": "NH*, 14 in the cell, or 7.7 a nm²", "abbreviations": {"Cp": "cyclopentadienyl, C5H5"}, "face": "Ir(211)", "about": "Part of a network of reactions for the thermal atomic layer deposition of Ir on itself. The slab was cut from the crystal at rev-vdW-DF2's lattice (a = 3.859 Å), and is 8.5 Å thick, with its lowest 50% of atoms held. It has (111) terraces three atoms wide, between (100) steps. In rev-vdW-DF2's tests of this slab with Cl, CO and an adatom, a finer k-mesh than the energies' moved an energy of adsorption by up to 0.008 eV (0.4%), a wider cell (where the site was the same) by 0.009 eV (0.5%), and more held layers by 0.02 eV (1.2%), where the percentages are of those energies' mean size.", "method": "Plane-wave PAW DFT in our DFT code. rev-vdW-DF2 made the structures and vibrations, from starts that learned potentials proposed, and r²SCAN+rVV10, optB88-vdW and RPBE are single points on those structures. optB88-vdW is close kin to rev-vdW-DF2, so their agreement shows little. RPBE has no dispersion, so it binds large fragments too weakly, to the slab and to each other. A star marks what is adsorbed. Energies are electronic, with no zero-point energy unless they say so. PET-MAD ran with D3 dispersion. The slab is Ir120, with its lowest 60 atoms held, in a cell of 1.82 nm² by 25 Å, with a dipole correction. Its k-mesh is 2×2 shifted for structures and 2×2 shifted for energies, which are extrapolated from a Gaussian smearing of 0.2 eV. Each energy had a search for lower electronic states. rev-vdW-DF2's also tested for a magnet, and the other methods have spin only where it found one. In a bond or a structure the slab's atoms are marked (s) and the layer's (l), and z is from the slab's highest atom under the layer alone. Atoms count as bonded within 1.22 times the sum of their covalent radii plus 0.1 Å, and hollows of different stacking aren't told apart. Wavenumbers are with the slab held still, so by the reduced mass the stretch of a bond to one of its atoms is too low, by up to about half where that atom is much the lighter. The layer is held still too, so the stretch of a heavy atom's bond to one of its light atoms can be several times too low. The layer's copies are spectators, and whatever the equation names is added to them. Every structure has that same count, which stay whole on the slab but are arranged anew, and its energy is taken against the layer alone, as its own search arranged it, which needn't be the lowest way. What is added can squeeze the spectators into the rest of a small cell, which can cost more than on a wide face at this coverage. Only a metal atom that is added, bare or in a complex, may bond to spectators, and not if one of its ligands is their like. Any other bond to one counts as another species, and so as another step. Whether such a layer would form, or last at a process's temperature, isn't tested here. Each reactant and product is at its lowest found, in a cell of its own with the whole layer. But Ir(C2H4)2(Cp)* was sought by landing the free molecule, so a lower form may lie behind a barrier. A path may pass through such a form, and the values still count from the given one.", "the_layer_alone_in_rev-vdW-DF2": {"copies_by_their_bonds": {"N to 2 Ir": 7, "N to 3 Ir": 7}}, "search": "The learned potential PET-MAD began 32 scans, tried tops in 112 further arrangements of the spectators, and refined the lowest. DFT tried 1 of its lowest paths, and a lower one may exist. Moves between sites, of the spectators too, are taken to be faster than the step.", "known_errors": ["Against 15 barriers of small molecules on Ru, Rh, Ir and NiAl, derived from measurements (three are those of functionals that match molecular beams, one of them RPBE), the mean absolute error was 0.41 eV (46% of the mean size) in rev-vdW-DF2, 0.50 (55%) in r²SCAN+rVV10, 0.35 (39%) in optB88-vdW and 0.16 (18%) in RPBE. On average rev-vdW-DF2 put the 7 from the gas 0.56 eV (77%) too low, the 5 splittings on the surface 0.29 eV (31%) too low and the 3 recombinations 0.28 eV (22%) too high. In rev-vdW-DF2, 29 differences between them of over 0.2 eV (0.87 on average) were 58% off, and 86% had the right sign. So rev-vdW-DF2 missed our pass mark (0.2 eV and 25%, with differences under 50% off and 85% right in sign). RPBE met it. Trends between faces are barely tested. No measured case had a halogen, a precursor or a large ligand, or was on Mo or a silicide.", "In all 26 whole reactions that were checked against tabulated enthalpies (of metal halides, carbonyls and RuO₄), all four methods put the way from the gaseous precursor to the film too far uphill, by a mean 1.6 to 1.9 eV a molecule (47% to 57% of the mean size). Their spread doesn't show this error, and how it's shared among the steps is unknown.", "That check is of clean faces. Among spectators only two values were checked, water's binding among O on Ru and CO's barrier to burning among O on Rh (with 0.44 of a layer, against the measured 0.5), and the mean absolute error was 0.18 eV (20% of the mean size) in rev-vdW-DF2, 0.33 (37%) in r²SCAN+rVV10, 0.18 (21%) in optB88-vdW and 0.27 (30%) in RPBE. These are too few for a pass.", "A lower arrangement may exist. A fragment that is no step's reactant has seldom had such a start.", "Of 161 random states and tops on covered faces, a search twice as long from another seed found one lower by over 0.1 eV for 29 (18%), by 1.12 eV at most, and only a higher one for 25. It found one for 1 of the 2 that had none.", "In 14 random cases with no spin in the narrower cells, VASP's r²SCAN+rVV10 gave the saddles' heights over their two ends within 0.008 eV of this program's on average (1.0% of their mean size), and 0.04 eV at worst."], "outcome": "The top is a saddle that was converged on DFT's forces, with a negative curvature along its mode. DFT relaxations from its two sides gave the structures before and after it. Those could stop at 0.05 eV/Å, so either may be a shelf and no true minimum. It's the highest point of a path of several stages, not all of which DFT followed. The reactants are still whole on both sides of this saddle, so it only changes how they're bound. A further search went on from there towards the products, and its top lies 0.33 eV lower in rev-vdW-DF2.", "top_above_the_reactants_eV": {"covered": {"rev-vdW-DF2": 0.48, "r²SCAN+rVV10": 0.74, "optB88-vdW": 0.24, "RPBE": 0.04, "range": "0.70 eV, 187% of their mean size (0.50 eV without RPBE)"}}, "top_above_the_free_molecule_eV": {"covered": {"rev-vdW-DF2": -0.57, "r²SCAN+rVV10": -1.04, "optB88-vdW": -0.61, "RPBE": 2.67, "range": "3.71 eV, 303% of their mean size (0.47 eV without RPBE)", "signs": "differ, but only by RPBE's"}}, "entrance": "PET-MAD pressed the molecule through the layer onto the slab and lifted it off in several ways, and DFT relaxed only the highest point of the lowest one or two, with the height of its centre held and springs that keep its bonds from stretching far, which can raise it. A point whose layer then moved by over 0.8 Å is passed over, so the easiest way in may be lower. It lay 4.3 Å from the slab, and at 0.56 eV against the free molecule in rev-vdW-DF2. It was still 1.8 Å above the layer there, so that energy probably comes from bending the molecule or rearranging the layer, which weren't told apart. It may be a real cost of getting ready to bind, or may be the search's. The layer moved by up to 0.6 Å in that relaxation, so a point further in may lie higher.", "rates": {"about": "By transition-state theory, at kT/h over the highest in free energy of the top and the two sides, with no tunnelling, diffusion or count of equivalent paths. Where two fragments meet, a constant is per site, and is to be multiplied by both coverages. The adsorbate's atoms vibrate harmonically on a rigid slab, with imaginary modes and those under 50 cm⁻¹ raised to that, which understates the entropy of what is loosely bound. They leave out the layer's own vibrations and the entropy of its arrangements. The products apart have no energy here, so no rise to them is counted.", "°C": [200, 300, 400], "forward": {"rev-vdW-DF2_zero_point_change_to_the_top_eV": -0.02, "rev-vdW-DF2_prefactor_over_the_top_at_300_°C_per_s": "6.7e+12", "log10_rate_constant_per_s": {"rev-vdW-DF2": [8.0, 8.9, 9.5], "r²SCAN+rVV10": [5.2, 6.5, 7.5], "optB88-vdW": [10.4, 10.9, 11.2], "RPBE": [12.6, 12.7, 12.8], "range": [7.4, 6.2, 5.3], "range_without_RPBE": [5.2, 4.4, 3.7]}}, "from_the_gas": {"about": "Of an ideal gas that is trapped at every collision, and then either leaves or takes this step, on 15 sites a nm². It assumes a free way to where the path begins, which may be a ready hole in the layer, so the real chance may be orders of magnitude lower.", "collisions_per_site_and_s_at_10_Pa": [4600.0, 4100.0, 3800.0], "log10_chance_per_collision_if_the_way_in_is_free": {"rev-vdW-DF2": [-1.6, -2.6, -3.3], "r²SCAN+rVV10": [0.0, 0.0, -0.2], "optB88-vdW": [-1.2, -2.3, -3.1], "RPBE": [-36.2, -31.2, -27.6], "range": [36.2, 31.2, 27.4], "range_without_RPBE": [1.6, 2.6, 3.1]}}}, "in_rev-vdW-DF2": {"apart": {"Ir(C2H4)2(Cp)*": "Ir to 5 Ir; C to 1 Ir (×6)"}, "along_the_path": {"before": {"eV_against_the_top_on_the_structures_mesh": -0.13, "parting_Ir1–C5_Å": 2.14, "bonded": "Ir to 5 Ir; C to 1 Ir (×4)"}, "top": {"eV_against_the_top_on_the_structures_mesh": 0.0, "parting_Ir1–C5_Å": 2.15, "bonded": "Ir to 5 Ir; C to 1 Ir (×4)"}, "after": {"eV_against_the_top_on_the_structures_mesh": -0.82, "parting_Ir1–C5_Å": 2.2, "bonded": "Ir to 5 Ir; C to 1 Ir (×3)"}}, "at_the_top": {"bonds_to_the_slab_Å": {"Ir1–Ir(s)": [2.63, 2.64, 2.67, 2.71, 2.73], "C2–Ir(s)": [2.14], "C11–Ir(s)": [2.48], "C16–Ir(s)": [2.19], "C22–Ir(s)": [2.17]}, "own_bonds_Å": {"Ir1–C5": 2.15, "C2–C5": 1.51, "Ir1–C8": 2.14, "C8–C11": 1.45, "Ir1–C14": 2.18, "C14–C16": 1.52, "C16–C18": 1.47, "C18–C20": 1.36, "C14–C22": 1.5, "C20–C22": 1.47}, "bader_charge_e": -0.31, "bader_charges_e": {"Ir1": 0.33, "C2": -0.12, "C5": -0.11, "C8": -0.11, "C11": -0.1, "C14": -0.07, "C16": -0.07, "C18": -0.05, "C20": -0.04, "C22": -0.1}, "work_function_eV": {"the_layer_alone": 3.64, "with_it": 3.91}, "wavenumbers_cm-1": "149i 91 109 127 132 166 173 184 213 238 254 271 301 322 337 393 423 478 492 580 628 659 661 733 743 753 779 804 879 887 902 911 920 939 969 986 996 1002 1009 1028 1039 1076 1083 1088 1128 1190 1203 1212 1237 1279 1332 1376 1387 1397 1422 1497 2883 2893 2910 2952 2963 2975 2987 2999 3032 3034 3068 3082 3095", "to_the_nearest_spectators_Å": ["H21–H(l) 2.21", "H19–H(l) 2.42", "H6–N(l) 2.44"]}}, "notes": ["The clean face's top is no saddle.", "In RPBE the reactant lies above the free molecule at this structure, so barriers and rates from that state mean little there."], "doubts": ["Some of these results are doubtful; see the notes after them."], "notes_on_the_results": {"doubts": ["Ir(C2H4)2(Cp)* has a ring that lies on the surface, and holds its Ir by only one carbon, so it's well on the way to splitting.", "Ir(C2H4)2(Cp)* on the clean face has a ring that lies on the slab, and holds its Ir by only one carbon, so it's well on the way to splitting.", "In rev-vdW-DF2 1 of 5 starts of Ir(C2H4)2(Cp)* on the clean face didn't stay as they were. The lowest of those became Ir(CH2CH)(C2H4)(Cp)* + H*, 0.21 eV above the given state, which may be short-lived.", "On PET-MAD 14 of 112 starts of Ir(C2H4)2(Cp)* on the clean face broke up, so it may split as it lands. Its state is only the lowest that stayed whole."]}, "run_times": ["a search for a fragment's layers with the learned potential PET-MAD (200 atoms): 4,865 s on 16 vCPUs (AMD EPYC).", "anneals by molecular dynamics, and relaxations with a learned potential, and not DFT (148 atoms): 34 s on one shared H100.", "relaxations with a learned potential, and not DFT (148 atoms): 1 s on one shared H100.", "rev-vdW-DF2 relaxation of a slab in our DFT code, 4 runs (148 atoms): 391 to 1,111 s each on 16 vCPUs (AMD EPYC, Intel Xeon).", "rev-vdW-DF2 single point on a slab in our DFT code, with a search for lower electronic states, 3 runs (148 to 171 atoms): 69 to 702 s each on 16 vCPUs (AMD EPYC, Intel Xeon).", "a search for a fragment's poses with the learned potential PET-MAD (143 atoms): 3,011 s on 16 vCPUs (Intel Xeon).", "a search for a step's saddles with the learned potential PET-MAD, 3 runs (143 to 171 atoms): 1,935 to 5,222 s each on 16 vCPUs (AMD EPYC, Intel Xeon).", "a search for a fragment's poses among spectators with the learned potential PET-MAD (171 atoms): 2,737 s on 16 vCPUs (AMD EPYC).", "rev-vdW-DF2 search for a saddle and its ends in our DFT code, with the learned potential PET-MAD choosing the steps, 2 runs (171 atoms): 2,472 to 7,580 s each on 16 vCPUs (AMD EPYC, Intel Xeon).", "r²SCAN+rVV10 single point on a slab in our DFT code, with a search for lower electronic states, 2 runs (148 to 171 atoms): 316 to 381 s each on 16 vCPUs (AMD EPYC, Intel Xeon).", "optB88-vdW single point on a slab in our DFT code, with a search for lower electronic states, 2 runs (148 to 171 atoms): 146 to 261 s each on 16 vCPUs (Intel Xeon).", "RPBE single point on a slab in our DFT code, with a search for lower electronic states, 2 runs (148 to 171 atoms): 67 to 83 s each on 16 vCPUs (AMD EPYC).", "rev-vdW-DF2 force constants of an adsorbate by finite differences in our DFT code, 4 runs (171 atoms): 1,616 to 2,750 s each on 16 vCPUs (AMD EPYC, Intel Xeon)."]}